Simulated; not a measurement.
{"formula": "Ca4CdO5", "space_group": "C2/m", "property": "Bader charges", "method": {"name": "r²SCAN, with Bader's analysis of the density", "program": "our DFT code", "known_error": "In our tests on over 100 crystals, our DFT code's and VASP's mean charges of an element differed by 0.01 e in the median, and by about 0.3 e at most, in perchlorates, where our DFT code's match a calculation with all the electrons."}, "notes": ["Sites are numbered by element in the order of the structure's list, and are given only where an element's atoms differ by 0.05 e or more.", "A Bader charge is not an oxidation state: in a salt it's usually smaller, and in an alloy it also counts how the atoms share the space.", "Our own script averages the atoms' charges, and gives any maximum of the density on a bond between two like atoms of a non-metal or metalloid to those atoms.", "The remaining notes are on the crystal's structure and ground state.", "The gap in r²SCAN is typically 20 to 30% too narrow, by our tests."], "values": {"mean_charges_e": {"Ca": 1.53, "Cd": 1.17, "O": -1.46}, "charges_of_unlike_sites_e": {"O1": -1.52, "O2": -1.47, "O3": -1.42}, "mean_basin_volumes_Å3": {"Ca": 11.4, "Cd": 15.1, "O": 15.0}}, "structure": {"cell": {"a": 11.171, "b": 3.384, "c": 8.252, "beta": 119.39}, "sites": [["Ca", "4i", 0.2023, 0, 0.801], ["Ca", "4i", 0.4019, 0, 0.6042], ["Cd", "2a", 0, 0, 0], ["O", "2c", 0, 0, 0.5], ["O", "4i", 0.2015, 0, 0.3021], ["O", "4i", 0.3986, 0, 0.1002]], "relaxed_in": "r²SCAN", "starting_structure": "a calculated one from the Alexandria database"}, "ground_state": {"method": "r²SCAN", "program": "our DFT code", "energy_above_hull_meV_per_atom": 0, "magnetic_order": "none"}, "run_times": {"this_property": ["Our DFT code, r²SCAN single point with Bader charges (10 atoms, 288 k-points): 21 s on 4 vCPUs (Intel Xeon)."]}}